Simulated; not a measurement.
{"formula": "Mg24Zr5", "space_group": "I-43m", "property": "orbital make-up of the electronic states", "method": {"name": "r²SCAN, with Löwdin's projections of the states", "program": "our DFT code", "known_error": "In our tests on 61 crystals, our DFT code and VASP agreed within 0.05 eV on a centre and 1 point on a share nine times in ten, but another choice of orbitals often changes a share by 10 to 60% of itself, and typically moves a centre by 0.1 eV, or by 0.3 for an early metal's d and 0.7 for a metal's p."}, "notes": ["Our DFT code projects the states on free atoms' orbitals, made orthogonal by Löwdin's method, and our own script averages over energy, so counts and shares are approximate.", "A shell's centre is the mean energy of the middle 80% of its filled states, over all its element's atoms, and its marks are the means around their 10% and 90% points. Its count includes its share of the bonds, so a formally empty shell has one too.", "Energies are from the Fermi level, and states are counted down to −17 eV. A shell may have gaps between its marks, so its centre is a mean and needn't be a level. Weight in a distant band can pull a mark far out, and the centre too.", "Densities of states are of both spins, and are converged to about 5%, except beside narrow peaks and in dips. Those at the Fermi level are averaged over about 0.1 eV, so beside a steep edge they take in its tail.", "The remaining notes are on the crystal's structure and ground state.", "r²SCAN can give a metal moments that are too large, or that the real one lacks, and can choose the wrong order."], "caution": "Some of these results are doubtful; see the notes after them.", "structure": {"cell": {"a": 10.895}, "sites": [["Mg", "24g", 0.0904, 0.0904, 0.2799], ["Mg", "24g", 0.1463, 0.1463, 0.5387], ["Zr", "2a", 0, 0, 0], ["Zr", "8c", 0.3195, 0.3195, 0.3195]], "relaxed_in": "r²SCAN", "starting_structure": "a calculated one from the Alexandria database"}, "values": {"filled_shells": {"Zr 4d": {"electrons_per_atom": 3.6, "centre_eV": -1.15, "lower_mark_eV": -3.0, "upper_mark_eV": -0.2}}, "states_at_the_fermi_level_per_eV_per_atom": 0.48, "mean_states_per_eV_per_atom_in_ranges_from_the_fermi_level": {"−1.5 to 0 eV": 0.63, "−0.3 to 0 eV": 0.52, "0 to 0.3 eV": 0.62, "0 to 1.5 eV": 0.57}, "shares_at_the_fermi_level_percent": {"Zr 4d": 55, "the rest": 45}, "states_at_the_fermi_level_per_eV_per_atom_of_its_element": {"Zr 4d": 1.53}}, "ground_state": {"method": "r²SCAN", "program": "our DFT code", "energy_above_hull_meV_per_atom": 52, "magnetic_order": "ferromagnetic"}, "notes_on_the_results": {"notes": ["Within 1.5 eV of the Fermi level the density of states, per eV and atom and averaged over about 0.1 eV, is highest (0.80) at +1.00 eV. Within 1.5 eV of the Fermi level it is lowest (0.39) at +0.50 eV.", "The rest of the states lies in shells that aren't named, such as most elements' outer s, or in no orbital, as between the atoms. At the Fermi level it is so large that the named shells are a poor description. Most metals' empty p shells aren't projected on, so their neighbours' counts and shares take in part of that weight."]}, "run_times": {"this_property": ["Our DFT code, r²SCAN single point with density of states (29 atoms, 5×5×5 k-mesh, 9×9×9 k-mesh for the density of states, spin-polarised): 2.9 min on 16 vCPUs (Intel Xeon)."]}}